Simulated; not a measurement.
{"formula": "Ag2Au5Sb", "space_group": "Cmmm", "property": "electric field gradients and quadrupole couplings", "method": {"name": "r²SCAN", "program": "dft", "known_error": "These runs use's own PAW data, which differ from the ground state's."}, "notes": ["The gradients are for atoms at rest. Vzz is the tensor's principal value of largest size. A coupling is the size of eQVzz/h, for the isotope's tabulated quadrupole moment Q (Stone, IAEA, INDC(NDS)-0833, 2021). A site's number counts its element's sites in the structure's order.", "Spin–orbit coupling is left out, which can move the gradients at and beside Au and Sb. In our tests it moved some heavy elements' by next to nothing, and Bi's in Bi₂Se₃ by over half."], "caution": "Some of these results are doubtful; see the notes after them.", "values": {"sites": {"Ag1": {"Vzz_1e21_V_per_m2": -1.16, "asymmetry": 0.04}, "Ag2": {"Vzz_1e21_V_per_m2": -2.83, "asymmetry": 0.41}, "Au1": {"Vzz_1e21_V_per_m2": 4.3, "asymmetry": 0.91, "Vzz_axis": "along b", "isotope": "197Au", "quadrupole_coupling_size_MHz": 56.9, "highest_NQR_line_MHz": 32.2}, "Au2": {"Vzz_1e21_V_per_m2": -3.03, "asymmetry": 0.78, "Vzz_axis": "along c", "isotope": "197Au", "quadrupole_coupling_size_MHz": 40.0, "highest_NQR_line_MHz": 22.0}, "Au3": {"Vzz_1e21_V_per_m2": -5.68, "asymmetry": 0.85, "Vzz_axis": "along b", "isotope": "197Au", "quadrupole_coupling_size_MHz": 75.1, "highest_NQR_line_MHz": 41.9}, "Au4": {"Vzz_1e21_V_per_m2": -6.24, "asymmetry": 0.58, "Vzz_axis": "at 48° to its shortest bond (to Au)", "isotope": "197Au", "quadrupole_coupling_size_MHz": 82.6, "highest_NQR_line_MHz": 43.6}, "Sb": {"Vzz_1e21_V_per_m2": 7.87, "asymmetry": 0.64, "isotope": "121Sb", "quadrupole_coupling_size_MHz": 103, "highest_NQR_line_MHz": 29.0}}}, "structure": {"cell": {"a": 8.281, "b": 8.264, "c": 8.614}, "sites": [["Ag", "4g", 0.2514, 0, 0], ["Ag", "4k", 0, 0, 0.2359], ["Au", "4i", 0, 0.2488, 0], ["Au", "4j", 0, 0.2402, 0.5], ["Au", "4l", 0, 0.5, 0.2409], ["Au", "8m", 0.25, 0.25, 0.2373], ["Sb", "4h", 0.2544, 0, 0.5]], "relaxed_in": "r²SCAN", "starting_structure": "a calculated one from the Alexandria database"}, "ground_state": {"method": "r²SCAN", "program": "dft", "energy_above_hull_meV_per_atom": 79, "magnetic_order": "none"}, "notes_on_the_results": {"notes": ["At Au1, a coarser mesh of k-points changes the gradient by 8%.", "At Au2, a coarser mesh of k-points changes the gradient by 11%.", "At Au3, a coarser mesh of k-points changes the gradient by 5%.", "At Au4, a coarser mesh of k-points changes the gradient by 5%.", "By Löwdin's projections in the DFT code, Au1's d orbitals hold 9.79 electrons, and dxy + dx²−y² − (dxz + dyz)/2 − dz² is −0.01, with z along the axis of Vzz; Au3's d orbitals hold 9.77 electrons, and dxy + dx²−y² − (dxz + dyz)/2 − dz² is −0.01, with z along the axis of Vzz; Au4's d orbitals hold 9.78 electrons, and dxy + dx²−y² − (dxz + dyz)/2 − dz² is −0.01, with z along the axis of Vzz. These counts move charge from anions to cations, so they compare only between sites with like neighbours, and to about 0.03 electron. A positive imbalance makes Vzz more positive, but uneven p orbitals, which aren't counted, often outweigh it.", "The gradient at Au1, Au2, Au3 and Au4 is less sure than the known error says. Those of linear gold(I) were 11 to 38% too small, and those of square-planar gold(III) up to 1.9 mm/s off, most of all where the measured one is near zero.", "At Ag1, Ag2 and Sb, a coarser mesh of k-points may change the gradient by up to a quarter, or by 0.04 × 10²¹ V/m² where it is small.", "Where the asymmetry is near 1, Vzz's sign and axis say little."]}, "run_times": {"this_property": ["r²SCAN single point with electric field gradients (16 atoms, 640 k-points): 2.0 min on 4 vCPUs (Intel Xeon).", "r²SCAN single point with electric field gradients on a coarser k-mesh as a check (16 atoms, 300 k-points): 2.6 min on 4 vCPUs (Intel Xeon).", "r²SCAN single point (16 atoms, 300 k-points): 42 s on 16 vCPUs (Intel Xeon).", "Together these used 30 vCPU-minutes."]}}